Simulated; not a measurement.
{"material": "Pm-3m MgAu(110) on P4₂/mnm RuO₂(110)", "family": "joints between two conductors", "design": {"substrate": "RuO2", "film": "MgAu", "fit": 1}, "method": "One abrupt interface between two stoichiometric slabs in vacuum, at 0 K, with the film strained to the substrate. Indices are on the axes of each space group's standard setting. Each crystal was relaxed beforehand in r²SCAN+rVV10 in VASP. The learned potential PET-MAD ranked its faces and endings, and with D3 chose the arrangement, and but for magnetic metals and some other magnets set the film's thinning and inner displacements and each slab's far face, which DFT holds as they are. r²SCAN+rVV10 in our DFT code (PAW, 480 eV, dipole correction) relaxed up to 6 Å on each side of the interface, and the same atoms of each slab alone, for up to three pairs of endings. The values are those of the pair with the highest work of separation less the cost of its two cuts, which is the potential's less what the bare slabs gain in DFT.", "check_against_measurements": {"summary": "The works were compared with published values for 30 pairs. The 6 pairs of solid elements, whose values rest on estimated surface energies, were 0.27 J/m² off (root mean square), but the 24 of a metal on a carbide, nitride or boride, mostly measured as liquid drops and then raised by 28% (the median by which the solid metals' calculated surface energies exceed their liquids' measured surface tensions), were 1.3 J/m² too high on average, and their differences hardly beat predicting none (1.15 against 1.26 J/m²). The work functions of 41 faces, nearly all of elements, were 0.31 eV off, and 0.11 eV too low on average. Works between other compounds, and the distance, are unchecked. About a fifth of the library was added after this comparison: most of its magnets, ordered alloys and semimetals, every crystal of over 24 atoms, and those with Pr, Nd or a noble gas.", "properties": {"work of separation": {"bar": "missed, with an error in a change of 1.18 J/m², against a bar of 0.45 and 1.44 for predicting no change", "least_change_taken_as_resolved": "1.45 J/m²"}, "contact potential": {"bar": "missed, with an error in a change of 0.41 eV, against a bar of 0.30 and 0.82 for predicting no change", "least_change_taken_as_resolved": "0.45 eV"}}}, "warnings": ["Nothing tests how far the two crystals would react in time, or whether this interface could be grown. Other faces, endings or oxygen contents can give very different values."], "substrate": {"formula": "RuO2", "space_group": "P4_2/mnm", "lattice_lengths_A": [4.469, 4.469, 3.11], "face": "(110)", "cells_in_the_ending": 1, "outer_planes_before_relaxing": "O, Ru₂O₂ at 1.2 Å, O at 2.5 Å", "on_the_relaxed_bare_face": "each element's outermost atom lies at a depth of 0.0 Å for O and 1.1 Å for Ru", "bare_work_function_eV": 5.46}, "film": {"formula": "MgAu", "space_group": "Pm-3m", "lattice_lengths_A": [3.253, 3.253, 3.253], "face": "(110)", "cells_in_the_ending": 1, "outer_planes_before_relaxing": "MgAu, MgAu at 2.3 Å", "on_the_relaxed_bare_face": "each element's outermost atom lies at a depth of 0.0 Å for Mg and 0.1 Å for Au", "note": "The lattice lengths are the unstrained crystal's, and the bare levels the strained film's.", "bare_work_function_eV": 4.23}, "fit": "4 cells of MgAu(110) on 3 of RuO₂(110), with [001] along [1-10], in 59.0 Å² and 112 atoms; the film is strained by +1.4% and −2.9% in the plane and +1.4% along its normal", "values": {"work_of_separation_J_per_m2": 2.41, "shortest_distance_across_A": 1.99, "contact_potential_eV": -1.23}, "standard_errors": {}, "definitions": {"work_of_separation_J_per_m2": "The energy to part the interface into two relaxed slabs, with the film still strained.", "shortest_distance_across_A": "The shortest distance between an atom of the substrate and one of the film.", "contact_potential_eV": "The film's work function less the substrate's, on the bare faces that join."}, "search": ["the learned potential PET-MAD, with D3's dispersion, relaxed 32 placings, and has a work of separation of 2.49 J/m² for this one", "RuO₂ ends, before relaxing and in one cell of its face, in O, Ru₂O₂ at 1.2 Å, O at 2.5 Å", "MgAu ends, before relaxing and in one cell of its face, in MgAu, MgAu at 2.3 Å"], "other_endings": [], "bonding": "shortest distance across 1.99 Å (Mg–O, the film's atom first); contacts within 1.17 times their covalent radii and 0.7 Å of both atoms' shortest: Mg–O 13.6 per nm² at 1.99–2.16 Å, Au–O 1.7 per nm² at 2.15 Å, Au–Ru 5.1 per nm² at 2.78–3.03 Å", "structure": {"cell_A": [[0.0, 6.32, 0.0], [-9.331, 0.0, 0.0], [0.0, 0.0, 35.84]], "symbols": "O Ru Ru O O O O Ru Ru O O O O Ru Ru O O O O Ru Ru O O O O Ru Ru O O O O Ru Ru O O O O Ru Ru O O O O Ru Ru O O O O Ru Ru O O O O Ru Ru O O O O Ru Ru O O O O Ru Ru O O O Mg Au Mg Au Mg Au Mg Au Mg Au Mg Au Mg Au Mg Au Mg Au Mg Au Mg Au Mg Au Mg Au Mg Au Mg Au Mg Au Mg Au Mg Au Mg Au Mg Au", "substrate_atoms": 72, "positions_from_the_learned_potential_A": [[-6.22, 0.0, 6.52], [-6.22, 3.16, 7.79], [-4.67, 0.0, 7.61], [-4.66, 1.96, 7.64], [-4.66, 4.36, 7.64], [-6.22, 0.0, 8.9], [-6.22, 3.16, 9.66], [-6.22, 0.0, 10.84], [-4.67, 3.16, 10.87], [-4.66, 5.1, 10.86], [-4.66, 1.22, 10.86], [-6.22, 3.16, 12.09], [-6.22, 0.0, 12.79], [-6.22, 3.16, 14.0], [-4.67, 0.0, 14.05], [-4.66, 1.94, 14.02], [-4.67, 4.38, 14.02], [-6.22, 6.32, 15.32], [-6.22, 3.17, 15.9], [-6.22, 0.0, 17.31], [-4.67, 3.16, 17.09], [-4.62, 5.1, 17.36], [-4.62, 1.22, 17.35], [-6.22, 3.15, 18.32], [-3.11, 0.0, 6.52], [-3.11, 3.16, 7.79], [-1.56, 0.0, 7.61], [-1.55, 1.96, 7.64], [-1.55, 4.36, 7.64], [-3.11, 0.0, 8.9], [-3.11, 3.16, 9.66], [-3.11, 0.0, 10.84], [-1.56, 3.16, 10.87], [-1.55, 5.1, 10.86], [-1.55, 1.22, 10.86], [-3.11, 3.16, 12.09], [-3.11, 0.0, 12.79], [-3.11, 3.16, 14.01], [-1.56, 6.32, 14.03], [-1.55, 1.94, 14.02], [-1.56, 4.38, 14.02], [-3.13, 0.0, 15.26], [-3.11, 3.17, 15.94], [-3.01, 0.01, 17.24], [-1.55, 3.16, 17.13], [-1.55, 5.04, 17.15], [-1.55, 1.29, 17.14], [-3.17, 3.16, 18.54], [-0.0, 0.0, 6.52], [-9.33, 3.16, 7.79], [-7.78, 0.0, 7.61], [-7.77, 1.96, 7.64], [-7.77, 4.36, 7.64], [-9.33, 0.0, 8.9], [-0.0, 3.16, 9.66], [-9.33, 0.0, 10.84], [-7.78, 3.16, 10.87], [-7.77, 5.1, 10.86], [-7.77, 1.22, 10.86], [0.0, 3.16, 12.09], [0.0, 0.0, 12.79], [-0.0, 3.16, 14.01], [-7.77, 0.0, 14.05], [-7.77, 1.94, 14.02], [-7.78, 4.38, 14.02], [-9.31, 0.0, 15.25], [-0.0, 3.16, 15.94], [-0.1, 0.0, 17.24], [-7.77, 3.16, 17.09], [-7.82, 5.11, 17.35], [-7.82, 1.22, 17.35], [-9.26, 3.16, 18.54], [-3.88, 4.76, 29.32], [-1.55, 0.01, 29.19], [-1.54, 4.75, 26.95], [-3.87, 0.01, 26.95], [-3.87, 4.75, 24.62], [-1.53, 0.01, 24.62], [-1.54, 4.83, 22.36], [-3.84, 0.02, 21.86], [-3.96, 4.76, 19.4], [-1.54, 0.01, 19.86], [-8.54, 4.76, 29.32], [-6.21, 0.01, 29.19], [-6.2, 4.75, 26.95], [-8.54, 0.01, 26.95], [-8.53, 4.75, 24.62], [-6.2, 0.01, 24.62], [-6.2, 4.82, 22.44], [-8.57, 0.02, 21.85], [-8.45, 4.76, 19.4], [-6.2, 0.01, 20.13], [-3.88, 1.6, 29.32], [-1.55, 3.17, 29.19], [-1.54, 1.6, 26.95], [-3.87, 3.17, 26.95], [-3.87, 1.59, 24.62], [-1.53, 3.17, 24.62], [-1.53, 1.52, 22.36], [-3.87, 3.17, 22.17], [-3.97, 1.56, 19.4], [-1.54, 3.18, 20.42], [-8.54, 1.6, 29.32], [-6.21, 3.17, 29.19], [-6.2, 1.6, 26.95], [-8.54, 3.17, 26.95], [-8.53, 1.59, 24.62], [-6.2, 3.17, 24.62], [-6.21, 1.53, 22.43], [-8.54, 3.18, 22.18], [-8.43, 1.57, 19.39], [-6.21, 3.18, 20.48]], "relaxed_positions_A": [[-6.22, 0.0, 6.52], [-6.22, 3.16, 7.79], [-4.67, 0.0, 7.61], [-4.66, 1.96, 7.64], [-4.66, 4.36, 7.64], [-6.22, 0.0, 8.9], [-6.22, 3.16, 9.66], [-6.22, 0.0, 10.84], [-4.67, 3.16, 10.87], [-4.66, 5.1, 10.86], [-4.66, 1.22, 10.86], [-6.22, 3.16, 12.09], [-6.22, 0.0, 12.79], [-6.22, 3.16, 13.99], [-4.67, -0.0, 14.06], [-4.66, 1.93, 14.02], [-4.66, 4.39, 14.02], [-6.22, 6.32, 15.32], [-6.22, 3.16, 15.9], [-6.22, 0.0, 17.33], [-4.67, 3.16, 17.09], [-4.62, 5.1, 17.35], [-4.62, 1.22, 17.35], [-6.22, 3.16, 18.29], [-3.11, 0.0, 6.52], [-3.11, 3.16, 7.79], [-1.56, 0.0, 7.61], [-1.55, 1.96, 7.64], [-1.55, 4.36, 7.64], [-3.11, 0.0, 8.9], [-3.11, 3.16, 9.66], [-3.11, 0.0, 10.84], [-1.56, 3.16, 10.87], [-1.55, 5.1, 10.86], [-1.55, 1.22, 10.86], [-3.11, 3.16, 12.09], [-3.11, 0.0, 12.79], [-3.11, 3.16, 14.0], [-1.55, 6.32, 14.03], [-1.55, 1.93, 14.01], [-1.55, 4.39, 14.01], [-3.13, 0.0, 15.25], [-3.11, 3.16, 15.92], [-2.99, 0.0, 17.24], [-1.55, 3.16, 17.11], [-1.55, 5.02, 17.13], [-1.55, 1.31, 17.13], [-3.17, 3.16, 18.53], [-0.0, 0.0, 6.52], [-9.33, 3.16, 7.79], [-7.78, 0.0, 7.61], [-7.77, 1.96, 7.64], [-7.77, 4.36, 7.64], [-9.33, 0.0, 8.9], [-0.0, 3.16, 9.66], [-9.33, 0.0, 10.84], [-7.78, 3.16, 10.87], [-7.77, 5.1, 10.86], [-7.77, 1.22, 10.86], [0.0, 3.16, 12.09], [0.0, 0.0, 12.79], [-0.0, 3.16, 14.0], [-7.77, -0.0, 14.06], [-7.78, 1.93, 14.02], [-7.78, 4.39, 14.02], [-9.31, 0.0, 15.25], [0.0, 3.16, 15.92], [-0.11, 0.0, 17.24], [-7.76, 3.16, 17.09], [-7.82, 5.1, 17.35], [-7.82, 1.22, 17.35], [-9.27, 3.16, 18.54], [-3.89, 4.75, 29.34], [-1.55, 0.01, 29.21], [-1.55, 4.75, 26.97], [-3.88, 0.01, 26.97], [-3.87, 4.75, 24.64], [-1.54, 0.01, 24.64], [-1.55, 4.82, 22.38], [-3.85, 0.01, 21.91], [-3.97, 4.77, 19.39], [-1.55, 0.01, 19.9], [-8.55, 4.75, 29.34], [-6.22, 0.01, 29.21], [-6.21, 4.75, 26.97], [-8.54, 0.01, 26.97], [-8.54, 4.75, 24.64], [-6.21, 0.01, 24.64], [-6.21, 4.8, 22.44], [-8.57, 0.01, 21.92], [-8.45, 4.77, 19.39], [-6.21, 0.0, 20.11], [-3.89, 1.59, 29.34], [-1.55, 3.17, 29.21], [-1.55, 1.59, 26.97], [-3.88, 3.17, 26.97], [-3.87, 1.59, 24.64], [-1.54, 3.17, 24.64], [-1.54, 1.53, 22.39], [-3.87, 3.17, 22.2], [-3.98, 1.56, 19.39], [-1.55, 3.17, 20.42], [-8.55, 1.59, 29.34], [-6.22, 3.17, 29.21], [-6.21, 1.59, 26.97], [-8.54, 3.17, 26.97], [-8.54, 1.59, 24.64], [-6.21, 3.17, 24.64], [-6.21, 1.54, 22.44], [-8.55, 3.17, 22.21], [-8.45, 1.56, 19.39], [-6.21, 3.18, 20.45]], "largest_force_eV_per_A": 0.023}, "run_times": ["structure search with the learned potential PET-MAD and D3 (112 atoms): 306 s on 16 vCPUs (AMD EPYC).", "r²SCAN+rVV10 relaxation of a slab in our DFT code, 3 runs (40 to 112 atoms): 58 to 213 s each on 16 vCPUs (AMD EPYC, Intel Xeon).", "r²SCAN+rVV10 single point of a slab in our DFT code, 3 runs (40 to 112 atoms): 92 to 407 s each on 16 vCPUs (Intel Xeon)."]}